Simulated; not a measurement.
{"series": "Reduction of Ir(IV) with n × chloride, at a net charge of +4 − n, to Ir(III), with no proton", "what_changes": "the number of ligands, n", "about": "These values are gathered from the members' own records, and the series may have further members that aren't given here. A pair of members is compared in the methods that have both. The methods disagree on it if two put it in opposite orders, each by more than any stated margin, and it's otherwise too close to tell if one is within that margin. Signs are counted likewise. A percentage is null where the mean size is within the margin. Agreement between methods doesn't show that they're right.", "quantities": [{"quantity": "standard potential against the hydrogen electrode, in V, with 12 outer waters", "methods_and_checks": ["Single points in def2-TZVPD and SMD water, with any CCSD(T) in a local approximation (DLPNO) and near its basis limit, on B3LYP-D4's structures and vibrations of the lowest forms that a learned potential proposed, at 25 °C. Any CCSD(T) has ωB97M-V's outer waters. All methods share their arrangements, which scatter by about 6 kJ/mol a solute, so small differences between members may be chance. Against 76 potentials that were measured, or follow from measured constants, ωB97M-V's values with 12 outer waters were 0.20 V off on average (34% of their mean size), with a mean error of +0.12. The other methods' average misses were: PBE0-D3(BJ) 0.19, r²SCAN-D4 0.31, CCSD(T) 0.08 (on 12). Between like-charged cases that differ only in the ion or the ligand, the 104 changes were off by 35% of their measured mean size, and 96% of the 83 of 0.2 V or more had the right sign. Within one oxidation state, the 46 changes were off by 14% of their measured mean size, and 100% of the 35 of 0.2 V or more had the right sign. The check of ωB97M-V, whose marks were 0.3 V, 50% and 85%, was passed."], "members": [{"member": "n = 1", "note": "[IrCl(H₂O)₅]³⁺ + e⁻ ⇌ [IrCl(H₂O)₅]²⁺. Its record lists a doubt.", "ωB97M-V": 2.07, "PBE0-D3(BJ)": 1.8, "r²SCAN-D4": 1.45}, {"member": "n = 2", "note": "[IrCl₂(H₂O)₄]²⁺ + e⁻ ⇌ [IrCl₂(H₂O)₄]⁺.", "ωB97M-V": 1.65, "PBE0-D3(BJ)": 1.36, "r²SCAN-D4": 1.04}, {"member": "n = 3", "note": "[IrCl₃(H₂O)₃]⁺ + e⁻ ⇌ [IrCl₃(H₂O)₃].", "ωB97M-V": 1.76, "PBE0-D3(BJ)": 1.53, "r²SCAN-D4": 1.18}, {"member": "n = 4", "note": "[IrCl₄(H₂O)₂] + e⁻ ⇌ [IrCl₄(H₂O)₂]⁻.", "ωB97M-V": 1.51, "PBE0-D3(BJ)": 1.24, "r²SCAN-D4": 0.89}, {"member": "n = 5", "note": "[IrCl₅(H₂O)]⁻ + e⁻ ⇌ [IrCl₅(H₂O)]²⁻.", "ωB97M-V": 1.4, "PBE0-D3(BJ)": 1.12, "r²SCAN-D4": 0.8}, {"member": "n = 6", "note": "[IrCl₆]²⁻ + e⁻ ⇌ [IrCl₆]³⁻.", "ωB97M-V": 1.22, "PBE0-D3(BJ)": 1.01, "r²SCAN-D4": 0.71}], "agreement": {"margin": 0.05, "all methods": {"on_each_member's_sign": {"agree": 6, "disagree": 0}, "on_each_pair's_order": {"agree": 15, "disagree": 0}}, "PBE0-D3(BJ) against ωB97M-V": {"on_each_member's_sign": {"agree": 6, "disagree": 0}, "on_each_pair's_order": {"agree": 15, "disagree": 0}, "mean_difference": -0.258, "mean_absolute_difference_as_percent_of_the_mean_size": 16.1, "mean_absolute_difference_in_changes_between_members_as_percent_of_their_mean_size": 10.1}, "r²SCAN-D4 against ωB97M-V": {"on_each_member's_sign": {"agree": 6, "disagree": 0}, "on_each_pair's_order": {"agree": 15, "disagree": 0}, "mean_difference": -0.59, "mean_absolute_difference_as_percent_of_the_mean_size": 36.8, "mean_absolute_difference_in_changes_between_members_as_percent_of_their_mean_size": 12.4}}}, {"quantity": "standard potential against the hydrogen electrode, in V, with no outer waters", "methods_and_checks": ["Single points in def2-TZVPD and SMD water, with any CCSD(T) in a local approximation (DLPNO) and near its basis limit, on B3LYP-D4's structures and vibrations of the lowest forms that a learned potential proposed, at 25 °C. Each species' form was chosen by ωB97M-V, allowing for outer waters, and so needn't be its lowest without them, or in another method. Against 76 potentials that were measured, or follow from measured constants, ωB97M-V's values with no outer waters were 0.47 V off on average (83% of their mean size), with a mean error of +0.43. The other methods' average misses were: PBE0-D3(BJ) 0.36, r²SCAN-D4 0.27, LC-ωPBE-D3(BJ) 0.44, CCSD(T) 0.29 (on 12). Between like-charged cases that differ only in the ion or the ligand, the 104 changes were off by 29% of their measured mean size, and 99% of the 83 of 0.2 V or more had the right sign. Within one oxidation state, the 46 changes were off by 18% of their measured mean size, and 100% of the 35 of 0.2 V or more had the right sign. The check of ωB97M-V, whose marks were 0.3 V, 50% and 85%, was missed."], "members": [{"member": "n = 1", "note": "[IrCl(H₂O)₅]³⁺ + e⁻ ⇌ [IrCl(H₂O)₅]²⁺. Its record lists a doubt.", "ωB97M-V": 3.04, "PBE0-D3(BJ)": 2.63, "r²SCAN-D4": 2.33, "LC-ωPBE-D3(BJ)": 2.78}, {"member": "n = 2", "note": "[IrCl₂(H₂O)₄]²⁺ + e⁻ ⇌ [IrCl₂(H₂O)₄]⁺.", "ωB97M-V": 2.47, "PBE0-D3(BJ)": 2.04, "r²SCAN-D4": 1.75, "LC-ωPBE-D3(BJ)": 2.23}, {"member": "n = 3", "note": "[IrCl₃(H₂O)₃]⁺ + e⁻ ⇌ [IrCl₃(H₂O)₃].", "ωB97M-V": 2.16, "PBE0-D3(BJ)": 1.72, "r²SCAN-D4": 1.44, "LC-ωPBE-D3(BJ)": 1.91}, {"member": "n = 4", "note": "[IrCl₄(H₂O)₂] + e⁻ ⇌ [IrCl₄(H₂O)₂]⁻.", "ωB97M-V": 1.72, "PBE0-D3(BJ)": 1.24, "r²SCAN-D4": 0.98, "LC-ωPBE-D3(BJ)": 1.48}, {"member": "n = 5", "note": "[IrCl₅(H₂O)]⁻ + e⁻ ⇌ [IrCl₅(H₂O)]²⁻.", "ωB97M-V": 1.29, "PBE0-D3(BJ)": 0.79, "r²SCAN-D4": 0.54, "LC-ωPBE-D3(BJ)": 1.01}, {"member": "n = 6", "note": "[IrCl₆]²⁻ + e⁻ ⇌ [IrCl₆]³⁻.", "ωB97M-V": 0.84, "PBE0-D3(BJ)": 0.32, "r²SCAN-D4": 0.08, "LC-ωPBE-D3(BJ)": 0.55}], "agreement": {"margin": 0.05, "all methods": {"on_each_member's_sign": {"agree": 6, "disagree": 0}, "on_each_pair's_order": {"agree": 15, "disagree": 0}}, "PBE0-D3(BJ) against ωB97M-V": {"on_each_member's_sign": {"agree": 6, "disagree": 0}, "on_each_pair's_order": {"agree": 15, "disagree": 0}, "mean_difference": -0.463, "mean_absolute_difference_as_percent_of_the_mean_size": 24.1, "mean_absolute_difference_in_changes_between_members_as_percent_of_their_mean_size": 5.3}, "r²SCAN-D4 against ωB97M-V": {"on_each_member's_sign": {"agree": 6, "disagree": 0}, "on_each_pair's_order": {"agree": 15, "disagree": 0}, "mean_difference": -0.733, "mean_absolute_difference_as_percent_of_the_mean_size": 38.2, "mean_absolute_difference_in_changes_between_members_as_percent_of_their_mean_size": 2.4}, "LC-ωPBE-D3(BJ) against ωB97M-V": {"on_each_member's_sign": {"agree": 6, "disagree": 0}, "on_each_pair's_order": {"agree": 15, "disagree": 0}, "mean_difference": -0.26, "mean_absolute_difference_as_percent_of_the_mean_size": 13.5, "mean_absolute_difference_in_changes_between_members_as_percent_of_their_mean_size": 2.5}}}]}